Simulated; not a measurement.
{"formula": "MgTi5Pd6", "space_group": "Immm", "property": "magnetic moments under pressure", "method": {"name": "r²SCAN, from cells of slightly less and more volume with the shape and atoms relaxed, at 0 K", "program": "dft", "known_error": "In our tests of r²SCAN on three strongly magnetic metals, the net moment's fall with pressure was within 12% of the measured one in two of them, but three times too small in YFe₂, and in 29 crystals whose d ln m/d ln V was 1 or more, another meta-GGA found no magnetic order in half, and typically differed by a factor of two in the rest."}, "notes": ["The remaining notes are on the crystal's structure and ground state.", "r²SCAN can give a metal moments that are too large, or that the real one lacks, and can choose the wrong order."], "values": {"log_moment_slope_with_log_volume": 1.2, "hydrostatic_bulk_modulus_GPa": 151}, "structure": {"cell": {"a": 4.115, "b": 7.384, "c": 12.249}, "sites": [["Mg", "2a", 0, 0, 0], ["Ti", "2d", 0.5, 0, 0.5], ["Ti", "4i", 0, 0, 0.3435], ["Ti", "4j", 0.5, 0, 0.1805], ["Pd", "4h", 0, 0.2664, 0.5], ["Pd", "8l", 0, 0.2414, 0.168]], "relaxed_in": "r²SCAN", "starting_structure": "a calculated one from the Alexandria database"}, "ground_state": {"method": "r²SCAN", "program": "dft", "energy_above_hull_meV_per_atom": 30, "magnetic_order": "antiferromagnetic"}, "notes_on_the_results": {"notes": ["With 2% less and more volume (steps of 0.02 in ln V), and the shape and atoms relaxed, in the same magnetic order, the pressure changes by +3.18 and −2.88 GPa, which is a bulk modulus of 151 GPa. Each 1% of volume changes a by 0.36%, b by 0.27% and c by 0.37%.", "The integral of the spin density's size, which is 0.34 μB per atom, changes by −2.28% when squeezed and by +2.54% when stretched, so d ln m/d ln V is 1.20."]}, "run_times": {"this_property": ["r²SCAN relaxation in a fixed cell, 6 runs (24 atoms, 240 k-points, spin-polarised): from 81 s to 2.6 min (both of those: 3 steps) on 16 vCPUs (Intel Xeon), summing to 11 min."]}}